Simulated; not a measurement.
{"formula": "Ba2MgIn6", "space_group": "P-3m1", "property": "surface energy and work function", "of": {"face": "(1 0 -1 1)", "terminations": ["Mg, with 2 In at 0.72 Å beneath it as cut", "2 In, with In at 0.67 Å beneath it as cut"]}, "method": {"name": "r²SCAN on a slab", "program": "dft", "known_error": "In our r²SCAN tests, work functions were 0.2 eV too low on average and up to 0.7 (37 faces of 16 crystals), and five elements' mean surface energies within 21% of measurement; compounds' are untested."}, "notes": ["The surface stress is rough: in our test on one face of a metal, it went from 0.8 to 1.9 N/m with the mesh and the thickness.", "The slab's two sides differ, so its energy and stress are their means, and any pair of numbers is in the order of the terminations.", "The slab is bare and stoichiometric. A learned potential (PET-OMat) chose its cut and starting positions, from which r²SCAN relaxed it, with its middle held. A reconstruction may have been missed, and no other thickness was tried."], "structure": {"cell": {"a": 6.747, "c": 6.799}, "sites": [["Ba", "2d", "1/3", "2/3", 0.1409], ["Mg", "1a", 0, 0, 0], ["In", "6i", 0.1754, 0.8246, 0.663]], "relaxed_in": "r²SCAN", "starting_structure": "a calculated one from the Alexandria database", "slab": {"atoms": 27, "thickness_A": 13.3, "surface_cell": {"a": 6.75, "b": 9.58, "gamma": 110.6}}}, "values": {"mean_surface_energy_J_per_m2": 0.63, "work_function_eV": [3.78, 3.79], "mean_tensile_surface_stress_averaged_over_directions_N_per_m": 0.4, "outer_atoms_move_out_from_slab_middle_A": [{"Mg": -0.4}, {"In": -0.05}]}, "ground_state": {"method": "r²SCAN", "program": "dft", "energy_above_hull_meV_per_atom": 59, "magnetic_order": "none"}, "notes_on_the_results": {"notes": ["The cut breaks 16.5 Ba–In (3.63 to 4.00 Å), 6.6 In–In (3.20 Å), 5.0 Ba–Mg (4.01 Å), 5.0 Mg–In (3.07 Å) and 1.7 Ba–Ba (4.34 Å) bonds per nm², for the two new faces together.", "Another cut of this face gives 0.61 J/m²."]}, "run_times": {"this_property": ["The learned potential PET-OMat, first guess at the structure, which DFT may not use (9 atoms): 9 s on 4 vCPUs (AMD EPYC).", "The learned potential PET-OMat, screening and relaxations of candidate slabs, 3 runs (at most 112 atoms): from 41 s (1 face) to 2.2 min (13 faces) on 16 vCPUs, summing to 3.7 min.", "r²SCAN relaxation in a fixed cell, 5 runs (cell with vacuum): from 18 s (18 atoms, 36 k-points, 5 steps) to 3.8 min (54 atoms, 12 k-points, 7 steps) on 16 vCPUs, summing to 8.1 min.", "r²SCAN single point, 10 runs: from 14 s (9 atoms, 810 k-points) to 3.2 min (54 atoms, 24 k-points, cell with vacuum) on 16 vCPUs, summing to 10 min.", "Together these used 5.8 vCPU-hours.", "These runs were for 5 cuts of its faces together."]}}